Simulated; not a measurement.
{"formula": "Hf2TiSe6", "space_group": "C2/m", "property": "electric field gradients and quadrupole couplings", "method": {"name": "r²SCAN+rVV10", "program": "dft", "known_error": "In our tests on 74 crystals, 83 quadrupole couplings of various elements lay typically 10% from the measured ones, and within 25% four times in five, though small ones can be far off."}, "notes": ["The gradients are for atoms at rest. Vzz is the tensor's principal value of largest size. A coupling is the size of eQVzz/h, for the isotope's tabulated quadrupole moment Q (Stone, IAEA, INDC(NDS)-0833, 2021). A site's number counts its element's sites in the structure's order.", "Spin–orbit coupling is left out, which can move the gradients at and beside Hf. In our tests it moved some heavy elements' by next to nothing, and Bi's in Bi₂Se₃ by over half.", "The remaining notes are on the crystal's structure and ground state.", "With spin–orbit coupling a gap in r²SCAN+rVV10 is usually too narrow, so it needn't be nearer the real one than the gap without."], "caution": "Some of these results are doubtful; see the notes after them.", "structure": {"cell": {"a": 16.48, "b": 3.692, "c": 7.654, "beta": 105.94}, "sites": [["Hf", "4i", 0.3354, 0, 0.669], ["Ti", "2a", 0, 0, 0], ["Se", "4i", 0.1621, 0, 0.0808], ["Se", "4i", 0.1664, 0, 0.5824], ["Se", "4i", 0.5021, 0, 0.7652]], "relaxed_in": "r²SCAN+rVV10", "starting_structure": "a calculated one from the Alexandria database"}, "values": {"sites": {"Hf": {"Vzz_1e21_V_per_m2": -6.12, "asymmetry": 0.12, "isotope": "177Hf", "quadrupole_coupling_size_MHz": 499, "highest_NQR_line_MHz": 107}, "Ti": {"Vzz_1e21_V_per_m2": -1.71, "asymmetry": 0.09, "Vzz_axis": "at 39° to its shortest bond (to Se)", "isotope": "49Ti", "quadrupole_coupling_size_MHz": 10.2, "highest_NQR_line_MHz": 2.18}, "Se1": {"Vzz_1e21_V_per_m2": 3.74, "asymmetry": 0.01}, "Se2": {"Vzz_1e21_V_per_m2": 1.31, "asymmetry": 0.01}, "Se3": {"Vzz_1e21_V_per_m2": -4.69, "asymmetry": 0.82}}}, "ground_state": {"method": "r²SCAN+rVV10", "program": "dft", "energy_above_hull_meV_per_atom": 21, "magnetic_order": "none"}, "notes_on_the_results": {"notes": ["Where the asymmetry is near 1, Vzz's sign and axis say little.", "The remaining notes are on the crystal's structure and ground state.", "In r²SCAN+rVV10, a gap as narrow as this crystal's is often half the real one, or less."]}, "run_times": {"this_property": ["r²SCAN+rVV10 single point with electric field gradients (9 atoms, 200 k-points): 9 s on 16 vCPUs (AMD EPYC)."]}}